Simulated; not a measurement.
{"formula": "C8H20N22O6", "space_group": "P-1", "property": "electric field gradients and quadrupole couplings", "method": {"name": "r²SCAN+rVV10", "program": "dft", "known_error": "In our tests on 74 crystals, 83 quadrupole couplings of various elements lay typically 10% from the measured ones, and within 25% four times in five, though small ones can be far off."}, "notes": ["The gradients are for atoms at rest. Vzz is the tensor's principal value of largest size. A coupling is the size of eQVzz/h, for the isotope's tabulated quadrupole moment Q (Stone, IAEA, INDC(NDS)-0833, 2021). A site's number counts its element's sites in the structure's order.", "Our tests had no ²H, and no ¹⁴N in a molecule. Where water or a CH₃, NH₃ or NH₄ group turns, a measured coupling is an average, and can be far smaller.", "The remaining notes are on the crystal's structure and ground state.", "In a crystal of molecules, the gap in r²SCAN+rVV10 was typically 35 to 45% narrower than by G₀W₀ in our tests."], "caution": "Some of these results are doubtful; see the notes after them.", "values": {"sites": {"C1": {"Vzz_1e21_V_per_m2": 1.24, "asymmetry": 0.73}, "C2": {"Vzz_1e21_V_per_m2": -1.56, "asymmetry": 0.71}, "C3": {"Vzz_1e21_V_per_m2": 4.05, "asymmetry": 0.05}, "C4": {"Vzz_1e21_V_per_m2": -1.08, "asymmetry": 0.48}, "H1": {"Vzz_1e21_V_per_m2": 2.69, "asymmetry": 0.08, "isotope": "2H", "quadrupole_coupling_size_MHz": 0.186, "highest_NQR_line_MHz": 0.143}, "H2": {"Vzz_1e21_V_per_m2": 3.2, "asymmetry": 0.17, "isotope": "2H", "quadrupole_coupling_size_MHz": 0.221, "highest_NQR_line_MHz": 0.175}, "H3": {"Vzz_1e21_V_per_m2": 2.77, "asymmetry": 0.07, "isotope": "2H", "quadrupole_coupling_size_MHz": 0.192, "highest_NQR_line_MHz": 0.147}, "H4": {"Vzz_1e21_V_per_m2": 3.1, "asymmetry": 0.19, "isotope": "2H", "quadrupole_coupling_size_MHz": 0.214, "highest_NQR_line_MHz": 0.171}, "H5": {"Vzz_1e21_V_per_m2": 2.78, "asymmetry": 0.08, "isotope": "2H", "quadrupole_coupling_size_MHz": 0.192, "highest_NQR_line_MHz": 0.148}, "H6": {"Vzz_1e21_V_per_m2": 2.14, "asymmetry": 0.26, "isotope": "2H", "quadrupole_coupling_size_MHz": 0.148, "highest_NQR_line_MHz": 0.12}, "H7": {"Vzz_1e21_V_per_m2": 3.42, "asymmetry": 0.18, "isotope": "2H", "quadrupole_coupling_size_MHz": 0.236, "highest_NQR_line_MHz": 0.188}, "H8": {"Vzz_1e21_V_per_m2": 3.15, "asymmetry": 0.17, "isotope": "2H", "quadrupole_coupling_size_MHz": 0.218, "highest_NQR_line_MHz": 0.173}, "H9": {"Vzz_1e21_V_per_m2": 3.07, "asymmetry": 0.1, "isotope": "2H", "quadrupole_coupling_size_MHz": 0.212, "highest_NQR_line_MHz": 0.164}, "H10": {"Vzz_1e21_V_per_m2": 3.5, "asymmetry": 0.09, "isotope": "2H", "quadrupole_coupling_size_MHz": 0.242, "highest_NQR_line_MHz": 0.187}, "O1": {"Vzz_1e21_V_per_m2": 22.1, "asymmetry": 0.84, "isotope": "17O", "quadrupole_coupling_size_MHz": 13.7, "highest_NQR_line_MHz": 3.71}, "O2": {"Vzz_1e21_V_per_m2": 21.8, "asymmetry": 0.79, "isotope": "17O", "quadrupole_coupling_size_MHz": 13.5, "highest_NQR_line_MHz": 3.7}, "O3": {"Vzz_1e21_V_per_m2": -11.7, "asymmetry": 0.95, "isotope": "17O", "quadrupole_coupling_size_MHz": 7.27, "highest_NQR_line_MHz": 1.94}, "N1": {"Vzz_1e21_V_per_m2": -7.96, "asymmetry": 0.5, "Vzz_axis": "at 85° to the line to its nearest atom, an H", "isotope": "14N", "quadrupole_coupling_size_MHz": 3.93, "highest_NQR_line_MHz": 3.44}, "N2": {"Vzz_1e21_V_per_m2": -9.18, "asymmetry": 0.29, "Vzz_axis": "at 86° to its shortest bond (to C)", "isotope": "14N", "quadrupole_coupling_size_MHz": 4.54, "highest_NQR_line_MHz": 3.73}, "N3": {"Vzz_1e21_V_per_m2": -7.24, "asymmetry": 0.95, "Vzz_axis": "at 88° to the line to its nearest atom, an H", "isotope": "14N", "quadrupole_coupling_size_MHz": 3.58, "highest_NQR_line_MHz": 3.53}, "N4": {"Vzz_1e21_V_per_m2": 9.66, "asymmetry": 0.39, "Vzz_axis": "at 22° to its shortest bond (to N)", "isotope": "14N", "quadrupole_coupling_size_MHz": 4.78, "highest_NQR_line_MHz": 4.04}, "N5": {"Vzz_1e21_V_per_m2": -8.71, "asymmetry": 0.85, "Vzz_axis": "at 36° to its shortest bond (to C)", "isotope": "14N", "quadrupole_coupling_size_MHz": 4.31, "highest_NQR_line_MHz": 4.14}, "N6": {"Vzz_1e21_V_per_m2": -6.19, "asymmetry": 0.48, "Vzz_axis": "at 89° to its shortest bond (to N)", "isotope": "14N", "quadrupole_coupling_size_MHz": 3.06, "highest_NQR_line_MHz": 2.66}, "N7": {"Vzz_1e21_V_per_m2": 1.39, "asymmetry": 0.68, "Vzz_axis": "towards a neighbouring O", "isotope": "14N", "quadrupole_coupling_size_MHz": 0.686, "highest_NQR_line_MHz": 0.631}, "N8": {"Vzz_1e21_V_per_m2": -8.65, "asymmetry": 0.75, "Vzz_axis": "at 45° to its shortest bond (to N)", "isotope": "14N", "quadrupole_coupling_size_MHz": 4.28, "highest_NQR_line_MHz": 4.01}, "N9": {"Vzz_1e21_V_per_m2": -7.47, "asymmetry": 0.82, "Vzz_axis": "at 43° to its shortest bond (to C)", "isotope": "14N", "quadrupole_coupling_size_MHz": 3.69, "highest_NQR_line_MHz": 3.53}, "N10": {"Vzz_1e21_V_per_m2": -9.21, "asymmetry": 0.44, "Vzz_axis": "at 54° to its shortest bond (to N)", "isotope": "14N", "quadrupole_coupling_size_MHz": 4.55, "highest_NQR_line_MHz": 3.91}, "N11": {"Vzz_1e21_V_per_m2": -12.6, "asymmetry": 0.94, "Vzz_axis": "at 62° to the line to its nearest atom, an H", "isotope": "14N", "quadrupole_coupling_size_MHz": 6.25, "highest_NQR_line_MHz": 6.16}}}, "structure": {"cell": {"a": 6.355, "b": 7.823, "c": 10.07, "alpha": 87.91, "beta": 77.72, "gamma": 84.05}, "sites": [["C", "2i", 0.0189, 0.159, 0.117], ["C", "2i", 0.025, 0.5817, 0.9699], ["C", "2i", 0.1676, 0.8008, 0.529], ["C", "2i", 0.2583, 0.4849, 0.4797], ["H", "2i", -0.0017, 0.7982, 0.5798], ["H", "2i", 0.0108, 0.9164, 0.1936], ["H", "2i", 0.19, 0.9149, 0.4648], ["H", "2i", 0.2594, 0.0067, 0.1767], ["H", "2i", 0.2685, 0.7975, 0.6038], ["H", "2i", 0.3238, 0.8568, 0.835], ["H", "2i", 0.3987, 0.3007, 0.9263], ["H", "2i", 0.3996, 0.3793, 0.0776], ["H", "2i", 0.4078, 0.1718, 0.3249], ["H", "2i", 0.4659, 0.0126, 0.6639], ["O", "2i", 0.1917, 0.2503, 0.7755], ["O", "2i", 0.3282, 0.1686, 0.5678], ["O", "2i", 0.471, 0.0663, 0.2741], ["N", "2i", 0.1064, 0.0122, 0.159], ["N", "2i", 0.1284, 0.2928, 0.0606], ["N", "2i", 0.1895, 0.7933, 0.8823], ["N", "2i", 0.211, 0.4473, 0.6151], ["N", "2i", 0.2184, 0.6322, 0.9359], ["N", "2i", 0.2351, 0.6529, 0.4428], ["N", "2i", 0.2452, 0.2859, 0.6512], ["N", "2i", 0.278, 0.6656, 0.3067], ["N", "2i", 0.3172, 0.3948, 0.365], ["N", "2i", 0.3263, 0.5111, 0.2623], ["N", "2i", 0.3532, 0.2821, 0.0287]], "relaxed_in": "r²SCAN+rVV10", "starting_structure": "a measured one from the Crystallography Open Database"}, "ground_state": {"method": "r²SCAN+rVV10", "program": "dft", "energy_above_hull_meV_per_atom": 346, "magnetic_order": "none"}, "notes_on_the_results": {"notes": ["By Löwdin's projections, N10's p orbital along the axis of Vzz holds 1.47 electrons, and the two across it 1.05 each on average; N11's p orbital along the axis of Vzz holds 1.79 electrons, and the two across it 1.16 each on average; N4's p orbital along the axis of Vzz holds 0.98 electrons, and the two across it 1.45 each on average. These counts move charge from anions to cations, so they compare only between sites with like neighbours, and to about 0.03 electron. In our tests such counts followed large changes of a gradient, but not always those of about 10%.", "Where the asymmetry is near 1, Vzz's sign and axis say little."]}, "run_times": {"this_property": ["r²SCAN+rVV10 single point with electric field gradients (56 atoms, 90 k-points): 45 s on 16 vCPUs (Intel Xeon).", "r²SCAN+rVV10 single point (56 atoms, 90 k-points): 60 s on 16 vCPUs (Intel Xeon).", "Together these used 28 vCPU-minutes."]}}